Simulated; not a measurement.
{"formula": "La7AsBr12", "space_group": "R-3", "property": "orbital make-up of the electronic states", "method": {"name": "r²SCAN+rVV10, with Löwdin's projections of the states", "program": "our DFT code", "known_error": "In our tests on 61 crystals, our DFT code and VASP agreed within 0.05 eV on a centre and 1 point on a share nine times in ten, but another choice of orbitals often changes a share by 10 to 60% of itself, and typically moves a centre by 0.1 eV, or by 0.3 for an early metal's d and 0.7 for a metal's p."}, "notes": ["Our DFT code projects the states on free atoms' orbitals, made orthogonal by Löwdin's method, and our own script averages over energy, so counts and shares are approximate.", "A shell's centre is the mean energy of the middle 80% of its filled states, over all its element's atoms, and its marks are the means around their 10% and 90% points. Its count includes its share of the bonds, so a formally empty shell has one too.", "Energies are from the Fermi level, and states are counted down to −12 eV, or −17 for La 5d, As 4s, As 4p and Br 4p. A shell may have gaps between its marks, so its centre is a mean and needn't be a level. Weight in a distant band can pull a mark far out, and the centre too.", "Densities of states are of both spins, and are converged to about 5%, except beside narrow peaks and in dips. Those at the Fermi level are averaged over about 0.1 eV, so beside a steep edge they take in its tail.", "The rest of the states lies in shells that aren't named, such as most elements' outer s, or in no orbital, as between the atoms. Most metals' empty p shells aren't projected on, so their neighbours' counts and shares take in part of that weight.", "The d shell of La is wide enough to take in part of the neighbours' states, so its weight in the filled states and at the Fermi level can be too high.", "The f shell of La is empty in the free atom, so its count is mixed in from other states, and its weight in the filled states and at the Fermi level depends much on the projection.", "These states are calculated without spin–orbit coupling, which would split Br 4p."], "structure": {"cell": {"a": 15.298, "c": 10.243}, "sites": [["La", "3a", 0, 0, 0], ["La", "18f", 0.0488, 0.1719, 0.3408], ["As", "3b", 0, 0, 0.5], ["Br", "18f", 0.0221, 0.5899, 0.1684], ["Br", "18f", 0.0521, 0.1857, 0.8425]], "relaxed_in": "r²SCAN+rVV10", "starting_structure": "a calculated one from the Alexandria database"}, "values": {"filled_shells": {"La 5d": {"electrons_per_atom": 1.9, "centre_eV": -3.25, "lower_mark_eV": null, "upper_mark_eV": -0.2}, "La 4f": {"electrons_per_atom": 0.2, "centre_eV": -3.12, "lower_mark_eV": -5.4, "upper_mark_eV": -0.2}, "As 4s": {"electrons_per_atom": 1.3, "centre_eV": -10.65, "lower_mark_eV": -10.7, "upper_mark_eV": -10.5}, "As 4p": {"electrons_per_atom": 3.4, "centre_eV": -2.92, "lower_mark_eV": -3.2, "upper_mark_eV": -2.9}, "Br 4p": {"electrons_per_atom": 5.3, "centre_eV": -5.08, "lower_mark_eV": -5.8, "upper_mark_eV": -4.4}}, "states_at_the_fermi_level_per_eV_per_atom": 0.26, "mean_states_per_eV_per_atom_in_ranges_from_the_fermi_level": {"−1.5 to 0 eV": 0.2, "−0.3 to 0 eV": 0.44, "0 to 0.3 eV": 0.18, "0 to 1.5 eV": 1.45}, "shares_at_the_fermi_level_percent": {"La 5d": 77, "La 4f": 11, "Br 4p": 7, "the rest": 4}, "states_at_the_fermi_level_per_eV_per_atom_of_its_element": {"La 5d": 0.57, "La 4f": 0.082, "As 4s": 0.0, "As 4p": 0.02, "Br 4p": 0.032}}, "ground_state": {"method": "r²SCAN+rVV10", "program": "our DFT code", "energy_above_hull_meV_per_atom": 38, "magnetic_order": "none"}, "notes_on_the_results": {"notes": ["Part of La 5d lies far down, among the s bands, which pull its lower mark down to −7.5 eV, so that isn't given as a value.", "Within 1.5 eV of the Fermi level the density of states, per eV and atom and averaged over about 0.1 eV, is highest (7.31) at the upper end of that range. Unaveraged, it is under 0.002, as in a gap or a very light band, from about −2.83 to −0.73 eV."]}, "run_times": {"this_property": ["Our DFT code, r²SCAN+rVV10 single point with density of states (20 atoms, 5×5×5 k-mesh, 8×8×8 k-mesh for the density of states): 3.0 min on 16 vCPUs (Intel Xeon)."]}}